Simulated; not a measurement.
{"formula": "AgCdAlTe3", "space_group": "Cm", "property": "surface energy and band edges", "of": {"face": "(0 0 1)", "terminations": ["Te, with Cd at 0.41 Å beneath it as cut", "Ag, with Te at 0.68 Å beneath it as cut"]}, "method": {"name": "r²SCAN+rVV10 on a slab", "program": "dft"}, "notes": ["The cut breaks 6.1 Ag–Te (2.75 Å) and 3.0 Cd–Te (2.86 Å) bonds per nm², for the two new faces together.", "The slab's two sides differ, so its energy and stress are their means, and any pair of numbers is in the order of the terminations.", "The slab is bare and stoichiometric. A learned potential (PET-OMat) chose its cut.", "The values leave out spin–orbit coupling.", "The remaining notes are on the crystal's structure and ground state.", "r²SCAN+rVV10 puts Cu's and Ag's filled d levels too high, so such a compound's gap is typically 0.6 to 1.1 eV too narrow, and can close."], "caution": "Some of these results are doubtful; see the notes after them.", "structure": {"cell": {"a": 14.828, "b": 4.427, "c": 6.434, "beta": 115.74}, "sites": [["Ag", "2a", 0, 0, 0], ["Cd", "2a", 0.3283, 0, 0.3257], ["Al", "2a", 0.6595, 0, 0.6421], ["Te", "2a", 0.1602, 0, 0.8833], ["Te", "2a", 0.5014, 0, 0.2558], ["Te", "2a", 0.8242, 0, 0.5899]], "relaxed_in": "r²SCAN+rVV10", "starting_structure": "a calculated one, made by putting other elements into a structure from the Materials Project or the Crystallography Open Database and relaxing it with the learned potential PET-OMat", "slab": {"atoms": 24, "thickness_A": 23.2, "surface_cell": {"a": 4.43, "b": 7.74, "gamma": 73.4}}}, "values": {"mean_surface_energy_J_per_m2": null, "ionisation_energy_eV": null, "electron_affinity_eV": null}, "ground_state": {"method": "r²SCAN+rVV10", "program": "dft", "energy_above_hull_meV_per_atom": 20, "magnetic_order": "none"}, "notes_on_the_results": {"notes": ["As cut, the slab has an electric field inside, from a polar cut or from charge that passes between its sides, and it wasn't relaxed. Another termination of this face needn't have one. Such a field tilts a slab's levels, and makes its energy depend on its thickness. So its figures are unreliable, and none is given as a value."], "on_the_method": {"known_error": "None applies, since it gives no value."}}, "run_times": {"this_property": ["The learned potential PET-OMat, first guess at the structure, which DFT may not use (6 atoms): 8 s on 4 vCPUs (AMD EPYC).", "The learned potential PET-OMat, screening and relaxations of candidate slabs, 5 runs (at most 128 atoms): from 44 s (1 face) to 3.7 min (15 faces) on 16 vCPUs (AMD EPYC), summing to 7.7 min.", "r²SCAN+rVV10 relaxation in a fixed cell (30 atoms, 8 k-points, cell with vacuum, 6 steps): 86 s on 4 vCPUs (AMD EPYC 9R45).", "r²SCAN+rVV10 single point, 2 runs: 17 s (6 atoms, 240 k-points) and 3.5 min (30 atoms, 15 k-points, cell with vacuum) on 4 vCPUs.", "r²SCAN+rVV10 single point (6 atoms, 1,170 k-points): 4 s on one H100 GPU.", "r²SCAN+rVV10 relaxation in a fixed cell (48 atoms, 8 k-points, cell with vacuum, 7 steps): 84 s on 16 vCPUs (AMD EPYC).", "r²SCAN+rVV10 single point, 24 runs: from 9 s (12 atoms, 96 k-points) to 4.7 min (72 atoms, 35 k-points, cell with vacuum) on 16 vCPUs (AMD EPYC), summing to 31 min.", "r²SCAN+rVV10 single point, 3 runs (6 atoms): from 20 s (168 k-points) to 29 s (210 k-points) on 4 vCPUs (AMD EPYC), summing to 75 s.", "r²SCAN+rVV10 single point with band energies (48 atoms, 15 k-points, bands at 17 k-points, cell with vacuum): 2.2 min on 16 vCPUs (AMD EPYC).", "r²SCAN+rVV10 single point with band energies, 2 runs (6 atoms, bands at 1 k-point): 9 s (72 k-points) and 14 s (135 k-points) on 4 vCPUs (AMD EPYC).", "HSE06 single point with band energies (6 atoms, 72 k-points, bands at 2 k-points): 17 s on 16 vCPUs (AMD EPYC).", "HSE06 single point (6 atoms, 72 k-points): 35 s on 16 vCPUs (AMD EPYC).", "HSE06 single point (30 atoms, 6 k-points, cell with vacuum): 1.7 min on 16 vCPUs (AMD EPYC).", "Together these used 12 vCPU-hours and 4 s of an H100.", "These runs were for 8 cuts of its faces together."]}}